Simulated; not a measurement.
{"property": "adsorption energy", "adsorbate": "BH3", "adsorbate_name": "borane", "adsorbate_formula": "H3B", "surface": "TiN(111), with a full layer of NH in the places of the next N", "series": ["Adsorption of compounds of B on TiN(111), with a full layer of NH in the places of the next N, changing the ligands", "Adsorption of the compounds MH3 on TiN(111), with a full layer of NH in the places of the next N, changing the central atom M"], "definition": "The energy of the slab with one adsorbate, less those of the relaxed clean slab and the free adsorbate, so that a negative one means binding. It has no zero-point, thermal or spin–orbit term.", "method": "Plane-wave PAW DFT, with a dipole correction and Gaussian smearing of 0.2 eV, extrapolated to none. r²SCAN+rVV10 relaxed the slabs at a cutoff of 570 eV with a shifted 2×2 mesh, and their energies are single points with a shifted 3×3 mesh. rev-vdW-DF2, vdW-DF2 and RPBE each relaxed the lowest structure and its references again, with no search of its own (so a looser form may be lower in it) and with the slab scaled to its own lattice, at 510 eV (570 for vdW-DF2). The free adsorbate is in a box, at Γ with 0.01 eV of smearing. The DFT code's cutoffs are the middle of a smooth edge, and its single points have its search for lower electronic states. The slab's runs have no spin.", "slab": "The slab was cut from the bulk crystal, with 7 atomic layers, of which 4 are Ti. The lowest 3 are held at the bulk's places. A held layer of O covers its back. Its cell has 48 Ti, 48 N, 12 H and 12 O, and one adsorbate on one side, which is 1.08 per nm².", "search": "The learned potential PET-MAD with D3 and another learned potential proposed poses from 208 starts and 48 further moves. DFT took a few steps in 10 trials, and went on to relax 1. The search was for the whole molecule, and didn't look for its reactions, whose products may lie much lower. Starts were put in contact, so a barrier may lie between the gas and a structure here.", "known_errors": "This sort of face wasn't checked against measurements. On others r²SCAN+rVV10 mostly bound small adsorbates too strongly, with mean errors of 23% for atoms, radicals and CO on bare metals, 31% for other molecules there and 41% on bare conducting compounds. Against the RPA on its own structures, on Cu, Ru, Mo and TiN, r²SCAN+rVV10 bound molecules more strongly by 0.42 eV on average (44%, in 38 cases), and atoms and radicals by 0.45 eV (12%, in 17). rev-vdW-DF2 did so by 21% and 13%. In 70 random cases, two searches that were at least as thorough as this one differed by over 0.05 eV in five (by up to 1.2 eV, or about 50%), and in a sixth only one of them found a minimum with the molecule whole. So a lower structure is missed in a few per cent or more. In 25 cases, 1.3 to 2 times the area moved the energy by 0.02 eV on average (1%), and 0.19 at most. On ten metallic faces two more held layers moved CO's and O's energies by 0.06 eV on average (2%), and by 0.13 at most.", "notes": ["The full, ordered layer is an idealised ending.", "The energies count from a single molecule, but its vapour can be largely dimers or larger clusters, from which it would bind less strongly."], "adsorption_energy_eV": {"r²SCAN+rVV10": -1.35, "rev-vdW-DF2": -1.31, "vdW-DF2": -0.69, "RPBE": -0.72}, "agreement": "The 4 functionals agree on the sign. They span 0.66 eV, or 49% of r²SCAN+rVV10's value.", "the_same_from_half_of_B2H6_eV": {"r²SCAN+rVV10": -0.28, "rev-vdW-DF2": -0.29, "vdW-DF2": 0.02, "RPBE": 0.25}, "in_r²SCAN+rVV10": {"geometry": {"about": "A bond here is a distance within 0.4 Å of the sum of two covalent radii, or 0.3 Å with H.", "binding": "Its B is bonded to 1 N of the surface. Within the slab 1 N–H bond opened and 1 N–H bond formed.", "bonds_to_the_surface": {"adsorbate B (which had bonds to 3 H) to surface N (which had bonds to 1 H and 3 Ti)": {"ang": [1.56], "bond_index_ICOBI": [0.89]}}, "height_of_its_lowest_B_over_the_outermost_N_ang": 1.55, "its_most_changed_bonds_free_and_adsorbed_ang": {"B–H": [[1.19, 1.243], [1.191, 1.232], [1.19, 1.23]]}, "angles_free_and_adsorbed_deg": {"at its bonded B": [[120.0, 120.0, 120.0], [107.1, 107.7, 109.3]]}, "largest_move_in_the_slab_but_for_H_ang": {"N": 0.21}, "shortest_distance_to_its_periodic_images_ang": 8.62}, "parts_of_the_energy_eV": {"straining_the_slab": 1.0, "straining_the_adsorbate": 1.15, "joining_the_two_in_those_shapes": -3.5}, "rVV10's_term_within_the_whole_eV": -0.18, "bader_charges_e": {"net_on_the_adsorbate's_atoms": 0.01, "at_its_closest_bonds_before_and_after": {"adsorbate B (which had bonds to 3 H)": [1.93, 1.92], "surface N (which had bonds to 1 H and 3 Ti)": [-1.45, -1.69]}}, "dipole_of_the_free_adsorbate_debye": 0.0, "work_function_clean_and_covered_eV": [2.49, 3.79], "vibrations": {"about": "Harmonic and unscaled. The slab is fixed but for atoms bonded to the adsorbate (unless 6.5 or more times as heavy as their partner), so some modes are partly the slab's. The zero-point change is with all of it fixed. The adsorbed list has only modes with over 12% of their kinetic energy on the adsorbate. Modes against the surface are rough, and those under 100 cm⁻¹ aren't listed.", "free_per_cm": [2690, 2689, 2552, 1195, 1195, 1156], "adsorbed_per_cm": [2297, 2284, 2207, 1182, 1153, 1136, 900, 884, 845, 386, 244, 215, 203], "change_of_zero_point_energy_on_adsorption_eV": 0.11}, "structure": {"about": "In Å, from the slab's nearest atom, with z along the outward normal.", "cell_ang": [[10.347, 0.0, 0.0], [-5.174, 8.961, 0.0], [0.0, 0.0, 27.0]], "adsorbate": ["B 0.01 0.01 1.56", "H 1.16 -0.05 2.00", "H -0.53 1.03 2.00", "H -0.60 -0.97 2.00"], "nearest_atoms_of_the_slab": ["N 0.00 0.00 0.00", "H -1.78 -1.23 0.88", "H 0.00 2.81 0.99", "H 2.46 -1.41 0.99", "H -2.43 1.42 0.99", "H 2.47 1.40 1.00", "H 0.01 -2.88 1.00", "N -2.49 -1.55 0.19", "N 0.01 2.98 -0.01", "N 2.60 -1.49 -0.01", "N -2.56 1.49 -0.01", "N 2.60 1.48 -0.01", "N 0.02 -2.99 -0.01", "H -3.25 -1.84 0.80", "Ti 0.86 -1.46 -1.06", "Ti 0.87 1.48 -1.06", "Ti -1.67 0.05 -1.11", "Ti -1.71 3.00 -1.07", "Ti 3.47 0.01 -1.07", "Ti -1.69 -3.03 -1.09"]}}, "as_the_other_functionals_relaxed_it": {"rev-vdW-DF2": {"lattice_longer_by_percent": 0.1, "bond_from_its_B_to_N_ang": 1.56}, "vdW-DF2": {"lattice_longer_by_percent": 2.5, "bond_from_its_B_to_N_ang": 1.61}, "RPBE": {"lattice_longer_by_percent": 1.2, "bond_from_its_B_to_N_ang": 1.59}}, "orbital_levels_from_the_vacuum_eV": {"about": "An empty level within 1.2 eV of the vacuum is left out.", "r²SCAN+rVV10": {"free_adsorbate": {"highest_filled": -8.79, "lowest_empty": -2.52}}}, "runs_below": "They are those on the slab with its adsorbate, and any that ran out of memory. The references' had like inputs, and are left out with their warnings. The first steps were stopped after six on purpose, which the DFT code can call a failure.", "run_times": ["relaxations with a learned potential, and not DFT (124 atoms): 24 s on one shared H100.", "search for poses with the learned potential PET-MAD-S 1.6.0 and D3 (124 atoms): 810 s on 16 vCPUs (Intel Xeon).", "r²SCAN+rVV10 first steps from several poses in the DFT code, 3 runs (124 atoms): 354 to 819 s each on 8 vCPUs (AMD EPYC, Intel Xeon).", "r²SCAN+rVV10 forces at displaced structures, for vibrations, in the DFT code (124 atoms): 1,722 s on 8 vCPUs (AMD EPYC).", "r²SCAN+rVV10 single point (124 atoms): 524 s on 8 vCPUs (AMD EPYC).", "rev-vdW-DF2 relaxation (124 atoms): 246 s on 8 vCPUs (Intel Xeon).", "rev-vdW-DF2 single point (124 atoms): 165 s on 8 vCPUs (Intel Xeon).", "vdW-DF2 relaxation (124 atoms): 270 s on 8 vCPUs (Intel Xeon).", "vdW-DF2 single point (124 atoms): 286 s on 8 vCPUs (Intel Xeon).", "RPBE relaxation (124 atoms): 144 s on 8 vCPUs (AMD EPYC).", "RPBE single point (124 atoms): 170 s on 8 vCPUs (Intel Xeon)."]}